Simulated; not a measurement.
{"formula": "NbV2Mo2", "space_group": "R-3m", "property": "electric field gradients and quadrupole couplings", "method": {"name": "r²SCAN", "program": "dft", "known_error": "In our tests on 74 crystals, 83 quadrupole couplings of various elements lay typically 10% from the measured ones, and within 25% four times in five, though small ones can be far off."}, "notes": ["The gradients are for atoms at rest. Vzz is the tensor's principal value of largest size. A coupling is the size of eQVzz/h, for the isotope's tabulated quadrupole moment Q (Stone, IAEA, INDC(NDS)-0833, 2021)."], "caution": "Some of these results are doubtful; see the notes after them.", "structure": {"cell": {"a": 4.348, "c": 13.849}, "sites": [["Nb", "3a", 0, 0, 0], ["V", "6c", 0, 0, 0.2038], ["Mo", "6c", 0, 0, 0.4043]], "relaxed_in": "r²SCAN", "starting_structure": "a calculated one from the Alexandria database"}, "values": {"sites": {"Nb": {"Vzz_1e21_V_per_m2": -1.34, "asymmetry": 0.0, "Vzz_axis": "along c (towards a neighbouring V)", "isotope": "93Nb", "quadrupole_coupling_size_MHz": 10.4, "highest_NQR_line_MHz": 1.73}, "V": {"Vzz_1e21_V_per_m2": 0.67, "asymmetry": 0.0, "isotope": "51V", "quadrupole_coupling_size_MHz": 0.844, "highest_NQR_line_MHz": 0.181}, "Mo": {"Vzz_1e21_V_per_m2": -2.92, "asymmetry": 0.0, "isotope": "95Mo", "quadrupole_coupling_size_MHz": 1.55, "highest_NQR_line_MHz": 0.466}}}, "ground_state": {"method": "r²SCAN", "program": "dft", "energy_above_hull_meV_per_atom": 32, "magnetic_order": "none"}, "notes_on_the_results": {"notes": ["By Löwdin's projections, Nb's d orbitals hold 4.40 electrons, and dxy + dx²−y² − (dxz + dyz)/2 − dz² is +0.03, with z along the axis of Vzz. These counts move charge from anions to cations, so they compare only between sites with like neighbours, and to about 0.03 electron. A positive imbalance makes Vzz more positive, but uneven p orbitals, which aren't counted, often outweigh it.", "At V and Mo, a coarser mesh of k-points may change the gradient by up to a quarter, or by 0.04 × 10²¹ V/m² where it is small."]}, "run_times": {"this_property": ["r²SCAN single point with electric field gradients (5 atoms, 5,400 k-points): 11 s on 16 vCPUs (AMD EPYC).", "r²SCAN single point with electric field gradients (5 atoms, 2,700 k-points): 20 s on 4 vCPUs (AMD EPYC).", "r²SCAN single point (5 atoms, 1,600 k-points): 16 s on 4 vCPUs (AMD EPYC).", "Together these used 5.3 vCPU-minutes."]}}